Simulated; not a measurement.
{"formula": "ErBiCl6", "space_group": "C2", "property": "Bader charges", "method": {"name": "r²SCAN+rVV10, with Bader's analysis of the density", "program": "our DFT code", "known_error": "In our tests on ten compounds of lanthanides with 4f in the core, our DFT code's charge on the lanthanide was 0.03 to 0.08 e higher than VASP's, and no other element's differed by more."}, "notes": ["A Bader charge is not an oxidation state: in a salt it's usually smaller, and in an alloy it also counts how the atoms share the space.", "Our own script averages the atoms' charges, and gives any maximum of the density on a bond between two like atoms of a non-metal or metalloid to those atoms.", "The values leave out spin–orbit coupling.", "The remaining notes are on the crystal's structure and ground state.", "Er is calculated as trivalent, with its 4f electrons held in the core, so their moment and levels are left out. Its PAW file is pslibrary's, regenerated with an added f projector that was set by agreement with VASP.", "Without spin–orbit coupling, the gap in r²SCAN+rVV10 of a compound of Pb, Bi or Po can be far wider than the real one, as it is in PbTe and Bi₂Te₃.", "With spin–orbit coupling a gap in r²SCAN+rVV10 is usually too narrow, so it needn't be nearer the real one than the gap without.", "The ground state's values with spin–orbit coupling are our DFT code's without it, plus the changes that VASP finds in r²SCAN, since our DFT code can't add it with our PAW files that hold 4f electrons in the core."], "caution": "The crystal's structure or ground state is in some doubt; see the notes after the results.", "structure": {"cell": {"a": 6.86, "b": 11.86, "c": 6.317, "beta": 111.05}, "sites": [["Er", "2a", 0, 0, 0], ["Bi", "2a", 0, 0.6677, 0], ["Cl", "4c", 0.2272, 0.8398, 0.2553], ["Cl", "4c", 0.2347, 0.0058, 0.7534], ["Cl", "4c", 0.2493, 0.155, 0.2495]], "relaxed_in": "r²SCAN+rVV10", "starting_structure": "a calculated one from the Open Quantum Materials Database"}, "values": {"mean_charges_e": {"Er": 2.12, "Bi": 1.76, "Cl": -0.65}, "mean_basin_volumes_Å3": {"Er": 14.2, "Bi": 20.2, "Cl": 33.4}}, "ground_state": {"method": "r²SCAN+rVV10", "program": "our DFT code", "energy_above_hull_meV_per_atom": 18, "magnetic_order_without_4f_moments": "none"}, "notes_on_the_results": {"notes": ["The basins leave out 2% of the cell, where the density is under 0.001 electrons per bohr³.", "The remaining notes are on the crystal's structure and ground state.", "The ground state's band edges weren't searched for again with spin–orbit coupling, so its gap with that may be too wide."]}, "run_times": {"this_property": ["Our DFT code, r²SCAN+rVV10 single point with Bader charges (8 atoms, 180 k-points): 55 s on 4 vCPUs (Intel Xeon)."]}}